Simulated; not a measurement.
{"material": "amorphous SiO₂/largely crystalline HfO₂ with an oxide layer of 75% Lu and 25% Sn", "family": "dipole layers between amorphous silica and largely crystalline hafnia", "design": {"dopant": "Sn", "codopant": "Lu", "share": 75}, "added_cations_1e14_per_cm2": {"Lu": 5.44, "Sn": 1.81}, "method": "Learned potentials made this structure. NEP89 quenched the two films, and PET-MAD relaxed them, and then, with every mass set to 25 u, melted the middle of the stack at 5000 K, held it at 3200 K for 4.5 ps, cooled it to 1400 K in 9 ps and then to 100 K, and relaxed it. r²SCAN in our DFT code at 500 eV (PAW, Γ point, dipole correction) then relaxed it for up to 12 steps, towards 0.12 eV/Å. Atoms tagged 0 stayed where the potentials put them, and those tagged 2 moved as one body. The undoped stacks' and crystalline oxides' values were calculated beforehand in our DFT code, with the same PAW files. A threshold shift is the vacuum step of a blank, which is the same stack with a layer of HfO₂, less this stack's.", "check_against_measurements": {"summary": "This method missed its check against measured shifts twice. At first, against the stack with no layer, only three of La, Al, Y, Mg and Sc had the right sign, where four were asked. The blank was brought in after that, and Ti, Ta, Sr and three lanthanides were tried, the last with Y standing in for them in the melt. Differences between layers were then 0.32 V off (root mean square), where 0.25 was allowed and predicting no change gives 0.44. Against the blank, ten of the 11 shifts were too negative, and two of the three measured as positive weren't reproduced. The most negative shift was about twice the largest reported for it, and for the four new elements with negative measured shifts, differences were no better than predicting none. So the check supports a large change's direction, and not its size. Most measured doses are unknown, and two values are inferred from abstracts. The other elements, and the gap, thickness and energy, are unchecked.", "properties": {"threshold shift": {"bar": "missed, with differences between layers 0.32 V off, where 0.25 was allowed and predicting no change gives 0.44, and two of three measured positive shifts not reproduced", "least_change_taken_as_resolved": "0.75 V"}}}, "limits": "There is no silicon channel, gate metal or fixed charge, and the layer was put at the interface by hand. The potentials have no explicit long-range electrostatics. PET-MAD's energies favour large dipoles more than r²SCAN's do, so it probably exaggerates differences between layers. The slab's free faces can set its gap. The melt's height is fixed by an assumed volume for each oxide, which the added thickness mostly repeats.", "zero_of_the_shifts": "The blank only adds HfO₂ to HfO₂, which should shift nothing, yet its vacuum step lies 0.26 ± 0.05 V from that of the stack with no layer, for an unknown cause. So the zero of these shifts is unsure by about that much, and those from the blank were mostly more negative than the measured ones.", "cells": 120, "threshold_shift_V": {"mean": -0.332, "standard_error": 0.072}, "added_thickness_angstrom": {"mean": 2.499, "standard_error": 0.022}, "slab_gap_r2SCAN_plus_HSE06_opening_eV": {"mean": 4.013, "standard_error": 0.078}, "energy_per_cation_from_crystalline_oxide_eV": {"mean": 0.301, "standard_error": 0.031}, "single_cells_shifts_V": [0.45, -0.91, -1.22, -0.48, -1.65, 0.55, 1.03, -0.88, 0.32, -1.56, 0.1, -0.54, 0.41, -0.17, -0.13, 0.01, -1.04, -1.1, -0.58, 0.44, -2.05, -1.17, 0.41, -1.34, 0.79, -0.27, -0.02, 1.21, -0.51, -0.69, -0.89, -0.43, 0.58, 0.15, -0.11, -2.32, 0.13, -1.45, 0.26, 0.55, -0.59, -0.22, 0.16, -0.62, -0.97, 0.34, -2.32, -0.81, 0.75, -0.51, 0.08, -0.7, -1.05, 0.58, -0.52, 0.05, -2.23, -0.19, 0.5, -1.24, -0.25, -1.58, -1.35, -0.73, -0.02, -0.74, 0.95, 0.05, -0.18, -1.31, 0.02, -1.96, -0.75, -0.32, -1.15, 0.09, -1.08, 0.35, 0.15, 0.74, -0.27, 1.04, -1.16, -0.36, 0.23, -0.41, 0.18, 0.09, -0.63, -2.37, 0.36, -0.23, 0.33, 0.36, -0.75, 0.35, 0.21, 0.73, 0.33, -0.37, -0.01, -0.88, -1.2, -1.06, 0.17, -0.33, 0.01, 0.63, -1.73, -0.32, -0.1, 0.47, 0.01, -0.5, 0.79, -1.0, 0.08, 0.29, -0.36, 0.14], "report": "Means over 120 cells, each ± its standard error. Learned potentials melted, quenched and relaxed them, and r²SCAN relaxed their middles further.\nLeft out: 8 because the gap was under 0.2 eV.\nThreshold shift from the blank: −0.33 ± 0.07 V. Single cells scatter by 0.79 V, with quartiles of −0.88, −0.23 and +0.24 V.\nThat is a dipole of −0.12 ± 0.03 D for each added cation, counted positive where the hafnia's side is positive.\nFrom the stack with no layer, the shift would be −0.06 ± 0.08 V. The check against measurements didn't settle which zero is better.\nFormal ionic charges on the same atoms, with no electronic screening, would give −1.13 ± 0.30 V from the blank.\nIn 4 of the cells, HSE06 at fixed atoms moves the shift by −0.05 ± 0.02 V. That isn't included.\nNo measured shift was compared for Lu.\nNo measured shift was compared for Sn.\nLu: effective coordination number 5.1, with Lu–O bonds of 2.20 Å. Of its oxygens, 48% also bind Si and 55% Hf. Its depths have a standard deviation of 2.0 Å.\nSn: effective coordination number 4.8, with Sn–O bonds of 2.03 Å. Of its oxygens, 35% also bind Si and 54% Hf. Its depths have a standard deviation of 2.0 Å.\nAgainst the stack with no layer, Si–O–Si bridges change by −3.4 ± 0.2 a cell, and oxygens on just one Si by +6.8 ± 0.4. Against the blank, whose HfO₂ itself opens about two bridges, they change by −1.4 ± 0.2 and +2.9 ± 0.4.\nThickness added to the stack with no layer: +2.50 ± 0.02 Å. The melt was held 2.60 Å taller, by an assumed 35.9 Å³ for each added cation with its oxygen, so this thickness mostly repeats an input.\nGap of the whole slab: 4.01 ± 0.08 eV, against 5.09 in the blank. It is r²SCAN's mean of 2.93 eV, plus the 1.08 eV that HSE06 adds in 4 of the cells.\nIn r²SCAN the highest filled state lies 92% on O, with 26% in the two unmelted outer layers. In r²SCAN the lowest empty state lies 56% on O, 28% on Sn, 9% on Hf, with 8% in the two unmelted outer layers. A state's shares are as our DFT code divides it among the atoms, and another division would give other shares.\nEnergy to take in a cation from Lu₂O₃ (space group 206, relaxed in r²SCAN in VASP) and SnO₂ (space group 136, relaxed in r²SCAN in VASP): +0.30 ± 0.03 eV. It includes what the fast quench leaves in the glass.\nr²SCAN's root mean square force on the melted atoms was 0.25 eV/Å before it relaxed them. The largest force left in a cell has a median of 0.11 eV/Å, and is at most 5.96.", "run_times": ["melt and quench of 2 cells with the learned potential PET-MAD, 64 runs (165 atoms): 3,863 to 7,156 s each on 4 vCPUs (AMD EPYC).", "r²SCAN relaxation in our DFT code, 128 runs (165 atoms): 141 to 1,082 s each on 16 vCPUs (AMD EPYC, Intel Xeon).", "HSE06 single point in our DFT code, 4 runs (165 atoms): 471 to 678 s each on 16 vCPUs (AMD EPYC)."]}